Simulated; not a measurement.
{"formula": "C8H12N2O8Zn", "space_group": "P2_1/c", "property": "effective masses", "method": {"name": "r²SCAN+rVV10 without spin–orbit coupling or phonons, as the bare bands' conductivity masses, averaged over each edge's carriers at 300 K", "program": "The DFT code and BoltzTraP2 26.3.1"}, "notes": ["A carrier's mass is the harmonic mean over directions.", "The distance to the next band is the least at one k-point, among the states within 0.1 eV of the edge.", "A density-of-states mass gives the effective density of states at 300 K, and can lie under the conductivity mass where a band isn't parabolic.", "Values are capped at 50 mₑ. A heavier mass is only rough, and the interpolation's noise can make it far too light.", "Coordinates of k are in the reciprocal axes of the conventional cell.", "The remaining notes are on the crystal's structure and ground state.", "The gap in r²SCAN+rVV10 is typically 20 to 30% too narrow, by our tests."], "caution": "Some of these results are doubtful; see the notes after them.", "values": {"electron_mass_mₑ": 17, "electron_masses_by_direction_mₑ": {"at 6° from the normal to the bc plane": 12, "along b": 18, "at 6° from c": 26}, "electron_density_of_states_mass_mₑ": 15, "effective_density_of_conduction_states_at_300_K_per_cm3": 1.4e+21, "conduction_bottom_at": "near k = (0.13, 0.06, −0.5)", "distance_to_the_next_conduction_band_eV": 0.0, "hole_mass_mₑ": 15, "hole_masses_by_direction_mₑ": {"along b": 8.9, "at 4° from c": 12, "at 4° from the normal to the bc plane": "over 50"}, "hole_density_of_states_mass_mₑ": 15, "effective_density_of_valence_states_at_300_K_per_cm3": 1.4e+21, "valence_top_at": "near k = (0.25, 0, −0.08)", "distance_to_the_next_valence_band_eV": 0.0}, "structure": {"cell": {"a": 7.082, "b": 11.042, "c": 10.085, "beta": 134.88}, "sites": [["N", "4e", 0.3166, 0.003, 0.0114], ["H", "4e", 0.1271, 0.1451, 0.2611], ["H", "4e", 0.1448, 0.7095, 0.6802], ["H", "4e", 0.2636, 0.6073, 0.8275], ["H", "4e", 0.2869, 0.1872, 0.9604], ["H", "4e", 0.3781, 0.1289, 0.2952], ["H", "4e", 0.3807, 0.6818, 0.5615], ["Zn", "2a", 0, 0, 0], ["C", "4e", 0.0069, 0.072, 0.4377], ["C", "4e", 0.1309, 0.5482, 0.005], ["C", "4e", 0.3815, 0.1034, 0.977], ["C", "4e", 0.4351, 0.6004, 0.5349], ["O", "4e", 0.0145, 0.159, 0.362], ["O", "4e", 0.1843, 0.1413, 0.1957], ["O", "4e", 0.2265, 0.6282, 0.7161], ["O", "4e", 0.2882, 0.6066, 0.0109]], "relaxed_in": "r²SCAN+rVV10", "starting_structure": "a measured one from the Crystallography Open Database"}, "ground_state": {"method": "r²SCAN+rVV10", "program": "dft", "energy_above_hull_meV_per_atom": 201, "magnetic_order": "none"}, "notes_on_the_results": {"notes": ["Holes, whose edge lies at a point near k = (0.25, 0, −0.08): 8.95 mₑ along b, 11.9 at 4° from c and 120 at 4° from the normal to the bc plane, with a harmonic mean of 14.7. Their density-of-states mass, with all bands and valleys, is 14.5 mₑ. At the edge's own wavevector, the next band lies 0.12 eV lower. Among the states within 0.1 eV of the edge, that vertical distance falls to zero.", "HSE06 puts the conduction bottom at zone-boundary point k = (0.5, 0, −1), so the electrons' masses may differ from these.", "HSE06 puts the valence top at zone-boundary point k = (0.5, 0, −1), so the holes' masses may differ from these.", "The remaining notes are on the crystal's structure and ground state.", "Its volume ends 5% smaller than in the measured structure from which it began. The calculation leaves out thermal and zero-point expansion."], "on_the_method": {"known_error": "We have no test on bands as narrow as its electrons' and holes', whose masses depend strongly on the functional, and whose real carriers often hop as small polarons."}}, "run_times": {"this_property": ["r²SCAN+rVV10 single point with band energies, 6 runs (62 atoms, 16 k-points): from 12 s (bands at 2 k-points) to 65 s (bands at 320 k-points) on 16 vCPUs (AMD EPYC), summing to 3.9 min.", "BoltzTraP2, band interpolation and Boltzmann transport (62 atoms, 6 bands, 324 irreducible k-points): 4 s on 4 vCPUs (AMD EPYC).", "Together these used 63 vCPU-minutes."]}}